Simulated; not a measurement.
{"material": "amorphous Lu₀.₆Y₀.₄O₁.₂₉N₀.₁₄ on 4H-SiC", "family": "amorphous insulators on GaN and silicon carbide", "design": {"channel": "4H-SiC", "host": "Lu", "guest": "Y", "share": 0.4, "nitrogen": 0.1}, "what": "one periodic stack of amorphous Lu₀.₆Y₀.₄O₁.₂₉N₀.₁₄ and 4H-SiC(0001), with two interfaces", "formula": "Lu23Y15C120H24N6O60Si120", "method": "Quenched from the melt with the learned potential PET-MAD, and partly relaxed in r²SCAN with the channel's inner planes held. The barriers use this stack's line-up, HSE06 edges for the channel, and dielectric-dependent PBE0 edges for the vibrating glass. The channel is two mirrored halves, whose backs are capped with hydrogen and face each other across a gap.", "check_against_measurements": {"summary": "Barriers for holes were compared with 18 photoemission values from three groups, mostly of simple oxides on GaN. A change of insulator within one group's values was 0.63 eV off, against 1.03 eV for predicting no change, but among the metal oxides alone it was hardly better than predicting no change. Barriers for electrons failed the same check (1.6 eV off, no better than no change), and oxynitrides, the interface's own dipole and the other properties are unchecked.", "properties": {"barrier for holes": {"bar": "missed, with an error in a change of 0.63 eV, where 0.5 was allowed and predicting no change gives 1.03", "least_change_taken_as_resolved": "0.65 eV"}}, "failed": {"barrier for electrons": "an error in a change of 1.63 eV, against a bar of 0.50 and 1.60 for predicting no change"}}, "known_limit": "Against 12 measured cases on GaN and SiC, ten of this method's conduction edges were within about 0.8 eV, as often high as low. MgO's was about 3 eV too low, and that of an oxide of Al and Ti 1.5 eV too high. So a change in the barrier for electrons between insulators was no better than predicting none.", "caveats": ["By our own rule, a cell is partly crystallised if its cations' strongest Bragg peak is over half a perfect crystal's. Glassy ones have 0.15 to 0.4 of it, and some lie between.", "The hybrid's gaps of these glasses can miss those of real films by about 2 eV either way. Silica's is 9.9 eV against a measured 8.9 (Afanas'ev and Stesmans, 2000), and MgO's barriers on GaN are 2.3 eV for holes and 0.1 for electrons, against a measured 1.2 and 2.8 (Supardan and colleagues, 2019)."], "quench_ps": 13.8, "partly_crystallised": false, "strongest_bragg_peak_of_the_cations": 0.434, "barriers_ev": {"electrons": 0.566, "holes": 0.749}, "r2scan_gap_at_one_k_point_ev": 1.189, "largest_force_left_ev_angstrom": 0.093, "structure_from_learned_potential": {"lattice_angstrom": [[9.228, 5.328, 0.0], [-9.228, 5.328, 0.0], [0.0, 0.0, 44.838]], "sites_fractional": [["Si", 0.9994, 0.502, 0.61], ["Si", 0.167, 0.8367, 0.6117], ["Si", 0.0008, 0.0048, 0.6149], ["Si", 0.1647, 0.3345, 0.6118], ["Si", 0.3311, 0.6655, 0.6122], ["Si", 0.3356, 0.1691, 0.6121], ["Si", 0.4974, 0.4987, 0.6106], ["Si", 0.6657, 0.8339, 0.6116], ["Si", 0.4991, 0.9995, 0.611], ["Si", 0.666, 0.3352, 0.6102], ["Si", 0.8335, 0.6706, 0.612], ["Si", 0.8311, 0.1713, 0.6112], ["C", 0.168, 0.6698, 0.5974], ["C", 0.3335, 0.001, 0.5972], ["C", 0.1668, 0.1687, 0.5981], ["C", 0.3312, 0.5007, 0.5974], ["C", 0.4976, 0.8316, 0.5975], ["C", 0.5002, 0.3348, 0.5964], ["C", 0.6658, 0.6671, 0.5972], ["C", 0.8331, 0.0028, 0.5983], ["C", 0.6644, 0.1675, 0.5966], ["C", 0.8329, 0.5034, 0.5971], ["C", 0.9999, 0.8369, 0.5982], ["C", 0.9996, 0.3348, 0.5968], ["Si", 0.1667, 0.6669, 0.5552], ["Si", 0.3332, 0.0001, 0.5553], ["Si", 0.1663, 0.1666, 0.5559], ["Si", 0.3328, 0.5001, 0.5553], ["Si", 0.4993, 0.8327, 0.5553], ["Si", 0.4997, 0.3333, 0.5549], ["Si", 0.6667, 0.6668, 0.5553], ["Si", 0.8338, 0.0005, 0.5559], ["Si", 0.666, 0.1664, 0.5549], ["Si", 0.8336, 0.5008, 0.555], ["Si", 0.9999, 0.8345, 0.5559], ["Si", 1.0, 0.3335, 0.555], ["C", 0.1667, 0.5, 0.5411], ["C", 0.3333, 0.8333, 0.5411], ["C", 0.1667, 1.0, 0.5411], ["C", 0.3333, 0.3333, 0.5411], ["C", 0.5, 0.6667, 0.5411], ["C", 0.5, 0.1667, 0.5411], ["C", 0.6667, 0.5, 0.5411], ["C", 0.8333, 0.8333, 0.5411], ["C", 0.6667, 1.0, 0.5411], ["C", 0.8333, 0.3333, 0.5411], ["C", 0.0, 0.6667, 0.5411], ["C", 0.0, 0.1667, 0.5411], ["Si", 0.1667, 0.5, 0.4989], ["Si", 0.3333, 0.8333, 0.4989], ["Si", 0.1667, 1.0, 0.4989], ["Si", 0.3333, 0.3333, 0.4989], ["Si", 0.5, 0.6667, 0.4989], ["Si", 0.5, 0.1667, 0.4989], ["Si", 0.6667, 0.5, 0.4989], ["Si", 0.8333, 0.8333, 0.4989], ["Si", 0.6667, 1.0, 0.4989], ["Si", 0.8333, 0.3333, 0.4989], ["Si", 0.0, 0.6667, 0.4989], ["Si", 0.0, 0.1667, 0.4989], ["C", 0.1667, 0.6667, 0.4848], ["C", 0.3333, 0.0, 0.4848], ["C", 0.1667, 0.1667, 0.4848], ["C", 0.3333, 0.5, 0.4848], ["C", 0.5, 0.8333, 0.4848], ["C", 0.5, 0.3333, 0.4848], ["C", 0.6667, 0.6667, 0.4848], ["C", 0.8333, 0.0, 0.4848], ["C", 0.6667, 0.1667, 0.4848], ["C", 0.8333, 0.5, 0.4848], ["C", 0.0, 0.8333, 0.4848], ["C", 0.0, 0.3333, 0.4848], ["Si", 0.1667, 0.6667, 0.4427], ["Si", 0.3333, 0.0, 0.4427], ["Si", 0.1667, 0.1667, 0.4427], ["Si", 0.3333, 0.5, 0.4427], ["Si", 0.5, 0.8333, 0.4427], ["Si", 0.5, 0.3333, 0.4427], ["Si", 0.6667, 0.6667, 0.4427], ["Si", 0.8333, 0.0, 0.4427], ["Si", 0.6667, 0.1667, 0.4427], ["Si", 0.8333, 0.5, 0.4427], ["Si", 0.0, 0.8333, 0.4427], ["Si", 0.0, 0.3333, 0.4427], ["C", 1.0, 0.5, 0.4288], ["C", 0.1667, 0.8333, 0.4288], ["C", 0.0, 0.0, 0.4288], ["C", 0.1667, 0.3333, 0.4288], ["C", 0.3333, 0.6667, 0.4288], ["C", 0.3333, 0.1667, 0.4288], ["C", 0.5, 0.5, 0.4288], ["C", 0.6667, 0.8333, 0.4288], ["C", 0.5, 1.0, 0.4288], ["C", 0.6667, 0.3333, 0.4288], ["C", 0.8333, 0.6667, 0.4288], ["C", 0.8333, 0.1667, 0.4288], ["Si", 1.0, 0.5, 0.3866], ["Si", 0.1667, 0.8333, 0.3866], ["Si", 0.0, 0.0, 0.3866], ["Si", 0.1667, 0.3333, 0.3866], ["Si", 0.3333, 0.6667, 0.3866], ["Si", 0.3333, 0.1667, 0.3866], ["Si", 0.5, 0.5, 0.3866], ["Si", 0.6667, 0.8333, 0.3866], ["Si", 0.5, 1.0, 0.3866], ["Si", 0.6667, 0.3333, 0.3866], ["Si", 0.8333, 0.6667, 0.3866], ["Si", 0.8333, 0.1667, 0.3866], ["C", 0.1667, 0.6667, 0.3725], ["C", 0.3333, 0.0, 0.3725], ["C", 0.1667, 0.1667, 0.3725], ["C", 0.3333, 0.5, 0.3725], ["C", 0.5, 0.8333, 0.3725], ["C", 0.5, 0.3333, 0.3725], ["C", 0.6667, 0.6667, 0.3725], ["C", 0.8333, 0.0, 0.3725], ["C", 0.6667, 0.1667, 0.3725], ["C", 0.8333, 0.5, 0.3725], ["C", 0.0, 0.8333, 0.3725], ["C", 0.0, 0.3333, 0.3725], ["H", 0.1667, 0.6667, 0.3486], ["H", 0.3333, 0.0, 0.3486], ["H", 0.1667, 0.1667, 0.3486], ["H", 0.3333, 0.5, 0.3486], ["H", 0.5, 0.8333, 0.3486], ["H", 0.5, 0.3333, 0.3486], ["H", 0.6667, 0.6667, 0.3486], ["H", 0.8333, 0.0, 0.3486], ["H", 0.6667, 0.1667, 0.3486], ["H", 0.8333, 0.5, 0.3486], ["H", 0.0, 0.8333, 0.3486], ["H", 0.0, 0.3333, 0.3486], ["Si", 0.9977, 0.4977, 0.9998], ["Si", 0.1609, 0.8298, 0.9962], ["Si", 0.9975, 0.9948, 0.0], ["Si", 0.1682, 0.3371, 0.9993], ["Si", 0.3335, 0.6706, 0.9975], ["Si", 0.3327, 0.1699, 0.0009], ["Si", 0.5005, 0.5041, 0.0025], ["Si", 0.6666, 0.8355, 0.9999], ["Si", 0.4979, 0.0039, 0.9994], ["Si", 0.6718, 0.3341, 0.0011], ["Si", 0.826, 0.6611, 0.9984], ["Si", 0.8392, 0.1664, 0.9992], ["C", 0.1661, 0.6663, 0.013], ["C", 0.3299, 0.0004, 0.0134], ["C", 0.1646, 0.1667, 0.0138], ["C", 0.3331, 0.5038, 0.0137], ["C", 0.499, 0.8359, 0.0132], ["C", 0.5027, 0.335, 0.0144], ["C", 0.6663, 0.6695, 0.0148], ["C", 0.8338, 0.9996, 0.0143], ["C", 0.6695, 0.1661, 0.0137], ["C", 0.8333, 0.5009, 0.0146], ["C", 0.9954, 0.8282, 0.0132], ["C", 0.001, 0.3333, 0.0144], ["Si", 0.1668, 0.667, 0.0551], ["Si", 0.3321, 0.9994, 0.0555], ["Si", 0.1658, 0.1663, 0.0559], ["Si", 0.3332, 0.5012, 0.0559], ["Si", 0.4993, 0.8336, 0.0555], ["Si", 0.5006, 0.3339, 0.0565], ["Si", 0.6668, 0.6673, 0.0564], ["Si", 0.8335, 0.0, 0.0561], ["Si", 0.6674, 0.1664, 0.0559], ["Si", 0.8338, 0.5008, 0.0562], ["Si", 0.9993, 0.8319, 0.0553], ["Si", 0.0002, 0.3333, 0.056], ["C", 0.1667, 0.5, 0.0701], ["C", 0.3333, 0.8333, 0.0701], ["C", 0.1667, 1.0, 0.0701], ["C", 0.3333, 0.3333, 0.0701], ["C", 0.5, 0.6667, 0.0701], ["C", 0.5, 0.1667, 0.0701], ["C", 0.6667, 0.5, 0.0701], ["C", 0.8333, 0.8333, 0.0701], ["C", 0.6667, 1.0, 0.0701], ["C", 0.8333, 0.3333, 0.0701], ["C", 0.0, 0.6667, 0.0701], ["C", 0.0, 0.1667, 0.0701], ["Si", 0.1667, 0.5, 0.1123], ["Si", 0.3333, 0.8333, 0.1123], ["Si", 0.1667, 1.0, 0.1123], ["Si", 0.3333, 0.3333, 0.1123], ["Si", 0.5, 0.6667, 0.1123], ["Si", 0.5, 0.1667, 0.1123], ["Si", 0.6667, 0.5, 0.1123], ["Si", 0.8333, 0.8333, 0.1123], ["Si", 0.6667, 1.0, 0.1123], ["Si", 0.8333, 0.3333, 0.1123], ["Si", 0.0, 0.6667, 0.1123], ["Si", 0.0, 0.1667, 0.1123], ["C", 0.1667, 0.6667, 0.1264], ["C", 0.3333, 0.0, 0.1264], ["C", 0.1667, 0.1667, 0.1264], ["C", 0.3333, 0.5, 0.1264], ["C", 0.5, 0.8333, 0.1264], ["C", 0.5, 0.3333, 0.1264], ["C", 0.6667, 0.6667, 0.1264], ["C", 0.8333, 0.0, 0.1264], ["C", 0.6667, 0.1667, 0.1264], ["C", 0.8333, 0.5, 0.1264], ["C", 0.0, 0.8333, 0.1264], ["C", 0.0, 0.3333, 0.1264], ["Si", 0.1667, 0.6667, 0.1685], ["Si", 0.3333, 0.0, 0.1685], ["Si", 0.1667, 0.1667, 0.1685], ["Si", 0.3333, 0.5, 0.1685], ["Si", 0.5, 0.8333, 0.1685], ["Si", 0.5, 0.3333, 0.1685], ["Si", 0.6667, 0.6667, 0.1685], ["Si", 0.8333, 0.0, 0.1685], ["Si", 0.6667, 0.1667, 0.1685], ["Si", 0.8333, 0.5, 0.1685], ["Si", 0.0, 0.8333, 0.1685], ["Si", 0.0, 0.3333, 0.1685], ["C", 1.0, 0.5, 0.1824], ["C", 0.1667, 0.8333, 0.1824], ["C", 0.0, 0.0, 0.1824], ["C", 0.1667, 0.3333, 0.1824], ["C", 0.3333, 0.6667, 0.1824], ["C", 0.3333, 0.1667, 0.1824], ["C", 0.5, 0.5, 0.1824], ["C", 0.6667, 0.8333, 0.1824], ["C", 0.5, 1.0, 0.1824], ["C", 0.6667, 0.3333, 0.1824], ["C", 0.8333, 0.6667, 0.1824], ["C", 0.8333, 0.1667, 0.1824], ["Si", 1.0, 0.5, 0.2246], ["Si", 0.1667, 0.8333, 0.2246], ["Si", 0.0, 0.0, 0.2246], ["Si", 0.1667, 0.3333, 0.2246], ["Si", 0.3333, 0.6667, 0.2246], ["Si", 0.3333, 0.1667, 0.2246], ["Si", 0.5, 0.5, 0.2246], ["Si", 0.6667, 0.8333, 0.2246], ["Si", 0.5, 1.0, 0.2246], ["Si", 0.6667, 0.3333, 0.2246], ["Si", 0.8333, 0.6667, 0.2246], ["Si", 0.8333, 0.1667, 0.2246], ["C", 0.1667, 0.6667, 0.2387], ["C", 0.3333, 0.0, 0.2387], ["C", 0.1667, 0.1667, 0.2387], ["C", 0.3333, 0.5, 0.2387], ["C", 0.5, 0.8333, 0.2387], ["C", 0.5, 0.3333, 0.2387], ["C", 0.6667, 0.6667, 0.2387], ["C", 0.8333, 0.0, 0.2387], ["C", 0.6667, 0.1667, 0.2387], ["C", 0.8333, 0.5, 0.2387], ["C", 0.0, 0.8333, 0.2387], ["C", 0.0, 0.3333, 0.2387], ["H", 0.1667, 0.6667, 0.2625], ["H", 0.3333, 0.0, 0.2625], ["H", 0.1667, 0.1667, 0.2625], ["H", 0.3333, 0.5, 0.2625], ["H", 0.5, 0.8333, 0.2625], ["H", 0.5, 0.3333, 0.2625], ["H", 0.6667, 0.6667, 0.2625], ["H", 0.8333, 0.0, 0.2625], ["H", 0.6667, 0.1667, 0.2625], ["H", 0.8333, 0.5, 0.2625], ["H", 0.0, 0.8333, 0.2625], ["H", 0.0, 0.3333, 0.2625], ["O", 0.5164, 0.1036, 0.8162], ["O", 0.3243, 0.8525, 0.9083], ["Lu", 0.0392, 0.4401, 0.8605], ["Lu", 0.4757, 0.199, 0.7382], ["O", 0.2601, 0.6018, 0.8761], ["Lu", 0.3125, 0.3931, 0.8034], ["O", 0.9834, 0.4828, 0.964], ["O", 0.2732, 0.0215, 0.8553], ["O", 0.9774, 0.2337, 0.7589], ["O", 0.1183, 0.4187, 0.8132], ["O", 0.5585, 0.6481, 0.6994], ["Y", 0.8257, 0.8433, 0.6825], ["O", 0.6238, 0.3551, 0.8545], ["O", 0.8305, 0.1935, 0.647], ["Y", 0.2022, 0.0214, 0.6811], ["O", 0.8557, 0.1679, 0.9628], ["O", 0.6597, 0.8268, 0.6478], ["O", 0.755, 0.7427, 0.7607], ["O", 0.4582, 0.0155, 0.7082], ["O", 0.3335, 0.2298, 0.7116], ["Y", 0.2731, 0.0415, 0.8042], ["Lu", 0.6218, 0.1515, 0.8653], ["O", 0.6867, 0.0796, 0.9048], ["Lu", 0.8346, 0.4593, 0.7322], ["Lu", 0.5236, 0.3782, 0.9433], ["O", 0.518, 0.8643, 0.7564], ["O", 0.5229, 0.9015, 0.856], ["O", 0.9656, 0.4254, 0.9053], ["Lu", 0.7837, 0.5895, 0.8582], ["O", 0.0359, 0.8498, 0.7925], ["Lu", 0.3163, 0.0168, 0.9349], ["O", 0.3435, 0.1922, 0.9646], ["O", 0.4875, 0.4884, 0.6469], ["O", 0.4958, 0.0145, 0.9631], ["O", 0.8252, 0.6691, 0.6486], ["Lu", 0.1546, 0.1733, 0.7427], ["Lu", 0.754, 0.0786, 0.7478], ["O", 0.817, 0.565, 0.8106], ["O", 0.8325, 0.6384, 0.7102], ["O", 0.6456, 0.3302, 0.7061], ["Y", 0.3292, 0.4753, 0.681], ["O", 0.9442, 0.0013, 0.8396], ["Lu", 0.4039, 0.2666, 0.8772], ["Lu", 0.0496, 0.6635, 0.8039], ["O", 0.3487, 0.5169, 0.7632], ["O", 0.1397, 0.8117, 0.7081], ["Lu", 0.652, 0.1697, 0.6767], ["Y", 0.1422, 0.6358, 0.9324], ["Lu", 0.7932, 0.2784, 0.9326], ["Y", 0.1318, 0.464, 0.7453], ["Y", 0.4721, 0.608, 0.8727], ["O", 0.0382, 0.6392, 0.8517], ["Y", 0.5125, 0.8406, 0.6808], ["Lu", 0.8167, 0.8057, 0.9315], ["Lu", 0.7537, 0.9556, 0.8701], ["O", 0.5224, 0.2175, 0.9116], ["Y", 0.5297, 0.9159, 0.8069], ["N", 0.7378, 0.0258, 0.6997], ["Lu", 0.3149, 0.8469, 0.7372], ["N", 0.8295, 0.2144, 0.8458], ["O", 0.2845, 0.8154, 0.8094], ["O", 0.9191, 0.0124, 0.9039], ["O", 0.9051, 0.7469, 0.8931], ["O", 0.1619, 0.1754, 0.7936], ["O", 0.7051, 0.2556, 0.7598], ["O", 0.1587, 0.3416, 0.6484], ["O", 0.5087, 0.9961, 0.6474], ["O", 0.6695, 0.8373, 0.9638], ["Lu", 0.9796, 0.8072, 0.7421], ["O", 0.7615, 0.9881, 0.7922], ["O", 0.7919, 0.6426, 0.9628], ["O", 0.1702, 0.835, 0.648], ["O", 0.6322, 0.7818, 0.904], ["O", 0.2962, 0.6609, 0.7088], ["O", 0.9889, 0.9869, 0.9634], ["O", 0.4573, 0.301, 0.7825], ["O", 0.3454, 0.1686, 0.6476], ["O", 0.6767, 0.336, 0.9646], ["Y", 0.5315, 0.8752, 0.9313], ["O", 0.4926, 0.4616, 0.904], ["Lu", 0.9577, 0.1809, 0.8103], ["Y", 0.0575, 0.9602, 0.8753], ["N", 0.6737, 0.7134, 0.8426], ["O", 0.6704, 0.3408, 0.6465], ["O", 0.9716, 0.4376, 0.7034], ["O", 0.1582, 0.3335, 0.7114], ["Lu", 0.2852, 0.8057, 0.8614], ["Lu", 0.8203, 0.8199, 0.8055], ["Lu", 0.5476, 0.6827, 0.7459], ["O", 0.2799, 0.0122, 0.7558], ["O", 0.215, 0.1283, 0.9079], ["O", 0.3238, 0.6594, 0.6496], ["N", 0.0081, 0.9928, 0.7167], ["Lu", 0.0675, 0.1648, 0.9353], ["O", 0.1764, 0.3434, 0.9634], ["Y", 0.9771, 0.1845, 0.6811], ["O", 0.3382, 0.6782, 0.9609], ["Y", 0.1139, 0.644, 0.6774], ["Y", 0.6558, 0.4973, 0.6768], ["Y", 0.653, 0.3319, 0.8042], ["N", 0.0012, 0.0102, 0.6529], ["N", 0.1547, 0.8258, 0.9589], ["O", 0.3566, 0.3931, 0.8483], ["O", 0.0392, 0.6098, 0.7572]]}, "structure_after_r2scan": {"lattice_angstrom": [[9.228, 5.328, 0.0], [-9.228, 5.328, 0.0], [0.0, 0.0, 44.838]], "sites_fractional": [["Si", 0.9986, 0.4988, 0.6024], ["Si", 0.1653, 0.8357, 0.612], ["Si", 0.0021, 0.0054, 0.615], ["Si", 0.1682, 0.335, 0.6115], ["Si", 0.3342, 0.6654, 0.6122], ["Si", 0.3355, 0.1681, 0.6121], ["Si", 0.4997, 0.4983, 0.6107], ["Si", 0.6665, 0.8333, 0.6115], ["Si", 0.4997, 0.9986, 0.6114], ["Si", 0.6647, 0.3321, 0.6104], ["Si", 0.834, 0.672, 0.6118], ["Si", 0.8308, 0.1689, 0.6111], ["C", 0.1673, 0.6675, 0.5979], ["C", 0.3331, 0.999, 0.5976], ["C", 0.1677, 0.1689, 0.598], ["C", 0.3335, 0.501, 0.5974], ["C", 0.4984, 0.8317, 0.5975], ["C", 0.5007, 0.3338, 0.5965], ["C", 0.6665, 0.6668, 0.5971], ["C", 0.8337, 0.0023, 0.5983], ["C", 0.6649, 0.1665, 0.5968], ["C", 0.8327, 0.5022, 0.5973], ["C", 0.0003, 0.8366, 0.5981], ["C", 0.0003, 0.3328, 0.5964], ["Si", 0.1675, 0.6675, 0.5544], ["Si", 0.3331, 0.0001, 0.5556], ["Si", 0.1669, 0.1667, 0.5559], ["Si", 0.334, 0.5001, 0.5553], ["Si", 0.4998, 0.8327, 0.5554], ["Si", 0.4995, 0.3327, 0.555], ["Si", 0.6669, 0.6671, 0.5553], ["Si", 0.8335, 0.0001, 0.556], ["Si", 0.6653, 0.1656, 0.555], ["Si", 0.8325, 0.5005, 0.5542], ["Si", 0.0001, 0.8352, 0.5559], ["Si", 0.0001, 0.3321, 0.554], ["C", 0.1667, 0.5, 0.5411], ["C", 0.3333, 0.8333, 0.5411], ["C", 0.1667, 1.0, 0.5411], ["C", 0.3333, 0.3333, 0.5411], ["C", 0.5, 0.6667, 0.5411], ["C", 0.5, 0.1667, 0.5411], ["C", 0.6667, 0.5, 0.5411], ["C", 0.8333, 0.8333, 0.5411], ["C", 0.6667, 1.0, 0.5411], ["C", 0.8333, 0.3333, 0.5411], ["C", 0.0, 0.6667, 0.5411], ["C", 0.0, 0.1667, 0.5411], ["Si", 0.1667, 0.5, 0.4989], ["Si", 0.3333, 0.8333, 0.4989], ["Si", 0.1667, 1.0, 0.4989], ["Si", 0.3333, 0.3333, 0.4989], ["Si", 0.5, 0.6667, 0.4989], ["Si", 0.5, 0.1667, 0.4989], ["Si", 0.6667, 0.5, 0.4989], ["Si", 0.8333, 0.8333, 0.4989], ["Si", 0.6667, 1.0, 0.4989], ["Si", 0.8333, 0.3333, 0.4989], ["Si", 0.0, 0.6667, 0.4989], ["Si", 0.0, 0.1667, 0.4989], ["C", 0.1667, 0.6667, 0.4848], ["C", 0.3333, 0.0, 0.4848], ["C", 0.1667, 0.1667, 0.4848], ["C", 0.3333, 0.5, 0.4848], ["C", 0.5, 0.8333, 0.4848], ["C", 0.5, 0.3333, 0.4848], ["C", 0.6667, 0.6667, 0.4848], ["C", 0.8333, 0.0, 0.4848], ["C", 0.6667, 0.1667, 0.4848], ["C", 0.8333, 0.5, 0.4848], ["C", 0.0, 0.8333, 0.4848], ["C", 0.0, 0.3333, 0.4848], ["Si", 0.1667, 0.6667, 0.4427], ["Si", 0.3333, 0.0, 0.4427], ["Si", 0.1667, 0.1667, 0.4427], ["Si", 0.3333, 0.5, 0.4427], ["Si", 0.5, 0.8333, 0.4427], ["Si", 0.5, 0.3333, 0.4427], ["Si", 0.6667, 0.6667, 0.4427], ["Si", 0.8333, 0.0, 0.4427], ["Si", 0.6667, 0.1667, 0.4427], ["Si", 0.8333, 0.5, 0.4427], ["Si", 0.0, 0.8333, 0.4427], ["Si", 0.0, 0.3333, 0.4427], ["C", 1.0, 0.5, 0.4288], ["C", 0.1667, 0.8333, 0.4288], ["C", 0.0, 0.0, 0.4288], ["C", 0.1667, 0.3333, 0.4288], ["C", 0.3333, 0.6667, 0.4288], ["C", 0.3333, 0.1667, 0.4288], ["C", 0.5, 0.5, 0.4288], ["C", 0.6667, 0.8333, 0.4288], ["C", 0.5, 1.0, 0.4288], ["C", 0.6667, 0.3333, 0.4288], ["C", 0.8333, 0.6667, 0.4288], ["C", 0.8333, 0.1667, 0.4288], ["Si", 1.0, 0.5, 0.3866], ["Si", 0.1667, 0.8333, 0.3866], ["Si", 0.0, 0.0, 0.3866], ["Si", 0.1667, 0.3333, 0.3866], ["Si", 0.3333, 0.6667, 0.3866], ["Si", 0.3333, 0.1667, 0.3866], ["Si", 0.5, 0.5, 0.3866], ["Si", 0.6667, 0.8333, 0.3866], ["Si", 0.5, 1.0, 0.3866], ["Si", 0.6667, 0.3333, 0.3866], ["Si", 0.8333, 0.6667, 0.3866], ["Si", 0.8333, 0.1667, 0.3866], ["C", 0.1667, 0.6667, 0.3725], ["C", 0.3333, 0.0, 0.3725], ["C", 0.1667, 0.1667, 0.3725], ["C", 0.3333, 0.5, 0.3725], ["C", 0.5, 0.8333, 0.3725], ["C", 0.5, 0.3333, 0.3725], ["C", 0.6667, 0.6667, 0.3725], ["C", 0.8333, 0.0, 0.3725], ["C", 0.6667, 0.1667, 0.3725], ["C", 0.8333, 0.5, 0.3725], ["C", 0.0, 0.8333, 0.3725], ["C", 0.0, 0.3333, 0.3725], ["H", 0.1667, 0.6667, 0.3486], ["H", 0.3333, 0.0, 0.3486], ["H", 0.1667, 0.1667, 0.3486], ["H", 0.3333, 0.5, 0.3486], ["H", 0.5, 0.8333, 0.3486], ["H", 0.5, 0.3333, 0.3486], ["H", 0.6667, 0.6667, 0.3486], ["H", 0.8333, 0.0, 0.3486], ["H", 0.6667, 0.1667, 0.3486], ["H", 0.8333, 0.5, 0.3486], ["H", 0.0, 0.8333, 0.3486], ["H", 0.0, 0.3333, 0.3486], ["Si", 0.9985, 0.4964, 0.9996], ["Si", 0.1612, 0.8283, 0.9959], ["Si", 0.9961, 0.9925, 0.0003], ["Si", 0.1652, 0.3334, 0.999], ["Si", 0.3344, 0.6702, 0.9974], ["Si", 0.3305, 0.1669, 0.0002], ["Si", 0.5, 0.5027, 0.009], ["Si", 0.6672, 0.8347, 0.0002], ["Si", 0.5002, 0.0018, 0.9995], ["Si", 0.6756, 0.3315, 0.0015], ["Si", 0.8248, 0.6561, 0.9988], ["Si", 0.8383, 0.1644, 0.9996], ["C", 0.1669, 0.6653, 0.0127], ["C", 0.3313, 0.0, 0.0128], ["C", 0.1641, 0.1649, 0.0135], ["C", 0.3321, 0.5013, 0.0135], ["C", 0.4996, 0.8338, 0.0133], ["C", 0.5027, 0.3341, 0.0133], ["C", 0.6668, 0.6681, 0.0152], ["C", 0.8337, 0.9977, 0.0145], ["C", 0.669, 0.1637, 0.0143], ["C", 0.8343, 0.4992, 0.0148], ["C", 0.9947, 0.8256, 0.0129], ["C", 0.001, 0.3323, 0.0143], ["Si", 0.1669, 0.6671, 0.055], ["Si", 0.3318, 0.9989, 0.0552], ["Si", 0.165, 0.1653, 0.0557], ["Si", 0.3321, 0.5008, 0.0567], ["Si", 0.4994, 0.8338, 0.0555], ["Si", 0.5007, 0.333, 0.057], ["Si", 0.6677, 0.668, 0.0573], ["Si", 0.8333, 1.0, 0.0561], ["Si", 0.6678, 0.1659, 0.0561], ["Si", 0.8347, 0.5005, 0.0562], ["Si", 0.9991, 0.831, 0.0552], ["Si", 1.0, 0.3327, 0.0558], ["C", 0.1667, 0.5, 0.0701], ["C", 0.3333, 0.8333, 0.0701], ["C", 0.1667, 1.0, 0.0701], ["C", 0.3333, 0.3333, 0.0701], ["C", 0.5, 0.6667, 0.0701], ["C", 0.5, 0.1667, 0.0701], ["C", 0.6667, 0.5, 0.0701], ["C", 0.8333, 0.8333, 0.0701], ["C", 0.6667, 1.0, 0.0701], ["C", 0.8333, 0.3333, 0.0701], ["C", 0.0, 0.6667, 0.0701], ["C", 0.0, 0.1667, 0.0701], ["Si", 0.1667, 0.5, 0.1123], ["Si", 0.3333, 0.8333, 0.1123], ["Si", 0.1667, 1.0, 0.1123], ["Si", 0.3333, 0.3333, 0.1123], ["Si", 0.5, 0.6667, 0.1123], ["Si", 0.5, 0.1667, 0.1123], ["Si", 0.6667, 0.5, 0.1123], ["Si", 0.8333, 0.8333, 0.1123], ["Si", 0.6667, 1.0, 0.1123], ["Si", 0.8333, 0.3333, 0.1123], ["Si", 0.0, 0.6667, 0.1123], ["Si", 0.0, 0.1667, 0.1123], ["C", 0.1667, 0.6667, 0.1264], ["C", 0.3333, 0.0, 0.1264], ["C", 0.1667, 0.1667, 0.1264], ["C", 0.3333, 0.5, 0.1264], ["C", 0.5, 0.8333, 0.1264], ["C", 0.5, 0.3333, 0.1264], ["C", 0.6667, 0.6667, 0.1264], ["C", 0.8333, 0.0, 0.1264], ["C", 0.6667, 0.1667, 0.1264], ["C", 0.8333, 0.5, 0.1264], ["C", 0.0, 0.8333, 0.1264], ["C", 0.0, 0.3333, 0.1264], ["Si", 0.1667, 0.6667, 0.1685], ["Si", 0.3333, 0.0, 0.1685], ["Si", 0.1667, 0.1667, 0.1685], ["Si", 0.3333, 0.5, 0.1685], ["Si", 0.5, 0.8333, 0.1685], ["Si", 0.5, 0.3333, 0.1685], ["Si", 0.6667, 0.6667, 0.1685], ["Si", 0.8333, 0.0, 0.1685], ["Si", 0.6667, 0.1667, 0.1685], ["Si", 0.8333, 0.5, 0.1685], ["Si", 0.0, 0.8333, 0.1685], ["Si", 0.0, 0.3333, 0.1685], ["C", 1.0, 0.5, 0.1824], ["C", 0.1667, 0.8333, 0.1824], ["C", 0.0, 0.0, 0.1824], ["C", 0.1667, 0.3333, 0.1824], ["C", 0.3333, 0.6667, 0.1824], ["C", 0.3333, 0.1667, 0.1824], ["C", 0.5, 0.5, 0.1824], ["C", 0.6667, 0.8333, 0.1824], ["C", 0.5, 1.0, 0.1824], ["C", 0.6667, 0.3333, 0.1824], ["C", 0.8333, 0.6667, 0.1824], ["C", 0.8333, 0.1667, 0.1824], ["Si", 1.0, 0.5, 0.2246], ["Si", 0.1667, 0.8333, 0.2246], ["Si", 0.0, 0.0, 0.2246], ["Si", 0.1667, 0.3333, 0.2246], ["Si", 0.3333, 0.6667, 0.2246], ["Si", 0.3333, 0.1667, 0.2246], ["Si", 0.5, 0.5, 0.2246], ["Si", 0.6667, 0.8333, 0.2246], ["Si", 0.5, 1.0, 0.2246], ["Si", 0.6667, 0.3333, 0.2246], ["Si", 0.8333, 0.6667, 0.2246], ["Si", 0.8333, 0.1667, 0.2246], ["C", 0.1667, 0.6667, 0.2387], ["C", 0.3333, 0.0, 0.2387], ["C", 0.1667, 0.1667, 0.2387], ["C", 0.3333, 0.5, 0.2387], ["C", 0.5, 0.8333, 0.2387], ["C", 0.5, 0.3333, 0.2387], ["C", 0.6667, 0.6667, 0.2387], ["C", 0.8333, 0.0, 0.2387], ["C", 0.6667, 0.1667, 0.2387], ["C", 0.8333, 0.5, 0.2387], ["C", 0.0, 0.8333, 0.2387], ["C", 0.0, 0.3333, 0.2387], ["H", 0.1667, 0.6667, 0.2625], ["H", 0.3333, 0.0, 0.2625], ["H", 0.1667, 0.1667, 0.2625], ["H", 0.3333, 0.5, 0.2625], ["H", 0.5, 0.8333, 0.2625], ["H", 0.5, 0.3333, 0.2625], ["H", 0.6667, 0.6667, 0.2625], ["H", 0.8333, 0.0, 0.2625], ["H", 0.6667, 0.1667, 0.2625], ["H", 0.8333, 0.5, 0.2625], ["H", 0.0, 0.8333, 0.2625], ["H", 0.0, 0.3333, 0.2625], ["O", 0.5358, 0.0959, 0.8161], ["O", 0.3344, 0.8459, 0.9081], ["Lu", 0.057, 0.4328, 0.8608], ["Lu", 0.4876, 0.1906, 0.739], ["O", 0.2772, 0.5903, 0.8754], ["Lu", 0.3289, 0.3817, 0.8029], ["O", 0.9854, 0.4834, 0.9637], ["O", 0.2915, 0.0109, 0.8555], ["O", 0.9887, 0.2235, 0.7579], ["O", 0.1317, 0.4113, 0.8116], ["O", 0.5718, 0.6453, 0.6995], ["Y", 0.8325, 0.8494, 0.6822], ["O", 0.6432, 0.3456, 0.8547], ["O", 0.8379, 0.1975, 0.6468], ["Y", 0.2052, 0.0179, 0.6809], ["O", 0.8505, 0.1624, 0.9636], ["O", 0.6605, 0.8248, 0.6476], ["O", 0.7677, 0.7196, 0.7613], ["O", 0.4794, 0.0085, 0.7096], ["O", 0.3365, 0.2057, 0.7126], ["Y", 0.2854, 0.0288, 0.805], ["Lu", 0.6444, 0.1438, 0.8642], ["O", 0.6968, 0.0696, 0.9047], ["Lu", 0.8485, 0.4452, 0.7316], ["Lu", 0.5366, 0.3736, 0.943], ["O", 0.5372, 0.8552, 0.7558], ["O", 0.5404, 0.8859, 0.8553], ["O", 0.9714, 0.4222, 0.9043], ["Lu", 0.8097, 0.579, 0.8591], ["O", 0.0529, 0.8362, 0.7922], ["Lu", 0.3313, 0.0103, 0.9353], ["O", 0.3412, 0.1908, 0.9635], ["O", 0.4938, 0.4895, 0.647], ["O", 0.5025, 0.0089, 0.963], ["O", 0.8277, 0.6671, 0.6483], ["Lu", 0.1612, 0.1615, 0.7427], ["Lu", 0.7638, 0.0681, 0.7474], ["O", 0.839, 0.5513, 0.8113], ["O", 0.8588, 0.6281, 0.7085], ["O", 0.6532, 0.3281, 0.7064], ["Y", 0.3355, 0.4831, 0.6798], ["O", 0.9663, 0.9918, 0.8396], ["Lu", 0.4251, 0.2617, 0.8767], ["Lu", 0.0691, 0.6501, 0.8033], ["O", 0.3659, 0.5138, 0.7639], ["O", 0.1626, 0.8174, 0.7093], ["Lu", 0.6603, 0.169, 0.6768], ["Y", 0.1439, 0.6333, 0.9326], ["Lu", 0.7962, 0.272, 0.9321], ["Y", 0.1489, 0.454, 0.7466], ["Y", 0.4955, 0.6053, 0.8722], ["O", 0.0598, 0.636, 0.8519], ["Y", 0.5199, 0.8415, 0.6815], ["Lu", 0.829, 0.8022, 0.9324], ["Lu", 0.7769, 0.9505, 0.8705], ["O", 0.5493, 0.225, 0.9131], ["Y", 0.5467, 0.9074, 0.8067], ["N", 0.7518, 0.0227, 0.6986], ["Lu", 0.3311, 0.8389, 0.7391], ["N", 0.8514, 0.2011, 0.8466], ["O", 0.3038, 0.8059, 0.8089], ["O", 0.9421, 0.009, 0.9042], ["O", 0.9227, 0.7365, 0.8957], ["O", 0.1768, 0.1647, 0.7932], ["O", 0.7178, 0.2463, 0.7595], ["O", 0.1604, 0.3476, 0.6478], ["O", 0.5117, 0.9966, 0.6479], ["O", 0.6724, 0.8291, 0.9642], ["Lu", 0.9898, 0.7947, 0.7421], ["O", 0.7781, 0.9749, 0.7918], ["O", 0.7772, 0.6272, 0.9635], ["O", 0.1633, 0.8238, 0.6483], ["O", 0.6492, 0.7774, 0.9045], ["O", 0.3024, 0.6533, 0.7086], ["O", 0.9911, 0.9835, 0.9637], ["O", 0.4744, 0.2973, 0.7823], ["O", 0.344, 0.1682, 0.6476], ["O", 0.6822, 0.3284, 0.9654], ["Y", 0.542, 0.8684, 0.9311], ["O", 0.5027, 0.4548, 0.9038], ["Lu", 0.973, 0.1687, 0.81], ["Y", 0.0756, 0.9473, 0.876], ["N", 0.7048, 0.7059, 0.8445], ["O", 0.6741, 0.3401, 0.6466], ["O", 0.9786, 0.4195, 0.7009], ["O", 0.1785, 0.331, 0.7112], ["Lu", 0.3036, 0.7959, 0.8614], ["Lu", 0.8394, 0.8083, 0.806], ["Lu", 0.565, 0.6733, 0.7463], ["O", 0.304, 0.0028, 0.7579], ["O", 0.2367, 0.1222, 0.907], ["O", 0.3247, 0.6605, 0.6494], ["N", 0.014, 0.9804, 0.7174], ["Lu", 0.0963, 0.1604, 0.9357], ["O", 0.1775, 0.343, 0.9632], ["Y", 0.9866, 0.1928, 0.6813], ["O", 0.3406, 0.6746, 0.9609], ["Y", 0.1169, 0.6463, 0.6806], ["Y", 0.6636, 0.4976, 0.6774], ["Y", 0.6676, 0.3249, 0.804], ["N", 0.0061, 0.0128, 0.6529], ["N", 0.16, 0.8261, 0.9584], ["O", 0.3821, 0.3894, 0.8473], ["O", 0.0567, 0.5997, 0.7557]]}, "definitions": "The barrier for holes is the channel's valence edge less the insulator's, and that for electrons is the insulator's conduction edge less the channel's. By our own rule, the glass's valence edge passes over one filled level for every 20 anions, which in oxides usually puts it 0.2 to 0.7 eV under the highest, and with nitrogen can put it further. Its conduction edge passes over up to as many empty levels that are spread over fewer than ten atoms.", "run_times": ["r²SCAN and HSE06 on the channel's crystal (8 atoms): 8 s on 16 vCPUs (Intel Xeon).", "melt, quench and vibrations of the glass with PET-MAD, 6 runs (97 atoms): 1,610 to 1,893 s each on 4 vCPUs (AMD EPYC).", "r²SCAN relaxation of the glass in the DFT code, 6 runs (97 atoms): 231 to 639 s each on 16 vCPUs (AMD EPYC, Intel Xeon).", "levels of the glass in the DFT code, once with HSE06 and twice with dielectric-dependent PBE0, 6 runs (97 atoms): 412 to 849 s each on 16 vCPUs (AMD EPYC, Intel Xeon).", "melt and quench of the insulator on the channel with PET-MAD, 10 runs (272 atoms): 753 to 1,747 s each on 16 vCPUs (AMD EPYC, Intel Xeon).", "r²SCAN relaxation of the stack in the DFT code, 10 runs (368 atoms): 267 to 894 s each on 16 vCPUs (AMD EPYC, Intel Xeon)."]}